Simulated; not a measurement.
{"formula": "La6AmO12", "space_group": "R-3", "property": "band gap", "method": {"name": "HSE06, without phonons or spin–orbit coupling", "program": "our DFT code", "known_error": "We have no test on such magnets, and in our tests on four magnetic dioxides of actinides HSE06 missed the measured gap by 0.3 eV on average."}, "notes": ["Whether the gap is direct is judged in the zone of the magnetic cell, which is twice as large as the crystal's primitive cell and folds its bands.", "With americium this gap may depend on the code: in our one test, of its diiodide, VASP's was 0.4 eV narrower than our DFT code's.", "Spin–orbit coupling, which is left out, splits a partly filled f shell, and may change this gap markedly.", "The remaining notes are on the crystal's structure and ground state.", "Nearly all the compounds of Am from which the hull is built are copies of like elements' compounds, so a missing competing phase is likelier than usual.", "A partly filled 5f shell has several states in r²SCAN, and a calculation can end in one that is up to 0.1 eV per atom above the lowest, with another gap and another ranking of the magnetic orders. In our tests against measurement, r²SCAN bound trivalent americium too weakly, by about 0.8 eV for each Am atom, and tetravalent by 0.4. So it can make americium divalent where it really isn't.", "r²SCAN puts the filled 5f levels of americium too high and the empty ones too low, so the real gap may be much wider than r²SCAN's, as it was by 1.5 to 2 eV in our tests of three dioxides.", "r²SCAN can choose the wrong magnetic order, or give one to a crystal that really has none."], "caution": "The crystal's structure or ground state is in some doubt; see the notes after the results.", "structure": {"cell": {"a": 10.436, "c": 10.015}, "sites": [["La", "18f", 0.0447, 0.254, 0.6465], ["Am", "3a", 0, 0, 0], ["O", "18f", 0.0359, 0.2264, 0.4035], ["O", "18f", 0.0423, 0.1893, 0.8933]], "relaxed_in": "r²SCAN", "starting_structure": "a guess, made by putting other elements into another crystal's structure, with its cell estimated from like compounds, by learned potentials and a fit to DFT's volumes"}, "values": {"band_gap_eV": 1.99, "gap_type": "direct", "least_direct_gap_eV": 1.99, "band_gap_with_spin_orbit_eV": null}, "ground_state": {"method": "r²SCAN", "program": "our DFT code", "energy_above_hull_meV_per_atom": 0, "band_gap_eV": 0.64, "band_gap_with_spin_orbit_eV": 0.63, "magnetic_order": "antiferromagnetic", "kind_of_order_is_decided_in_this_method": false}, "notes_on_the_results": {"notes": ["HSE06 with spin–orbit coupling isn't set up here for magnets. The change that the coupling makes in r²SCAN would leave a gap of 1.98 eV, but what it does to this partly filled shell there needn't hold in HSE06.", "The remaining notes are on the crystal's structure and ground state.", "The ground state's moments on americium are the spins alone, without the orbital moments that spin–orbit coupling brings. The real moments on americium, and their order, may be quite different, or they may vanish.", "The magnetic order is undecided, since the lowest states are too close to rank with confidence.", "The gap depends on the order: in r²SCAN and on the same k-points, another state, with a net moment of 3.0 μB per formula unit, has a gap that is 0.08 eV narrower.", "The ground state's band edges weren't searched for again with spin–orbit coupling, so its gap with that may be too wide."]}, "run_times": {"this_property": ["Our DFT code, HSE06 single point with band energies (38 atoms, 16 k-points, bands at 2 k-points, spin-polarised): 13 min on 32 vCPUs (Intel Xeon).", "Our DFT code, PBEsol+U single point, 2 runs (38 atoms, 9 k-points, spin-polarised): 60 to 93 s each on 4 vCPUs (Intel Xeon).", "Our DFT code, PBEsol+U search for the lowest filling of the orbitals (38 atoms, 9 k-points, spin-polarised, light settings): 15 min on 4 vCPUs (Intel Xeon).", "Our DFT code, HSE06 single point (38 atoms, 16 k-points, spin-polarised): 14 min on 16 vCPUs (Intel Xeon).", "Together these used 12 vCPU-hours."]}}